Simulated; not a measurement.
{"formula": "MgNi2Ga2", "space_group": "P4/mbm", "property": "Bader charges", "method": {"name": "r²SCAN, with Bader's analysis of the density", "program": "our DFT code", "known_error": "In our tests on over 100 crystals, our DFT code's and VASP's mean charges of an element differed by 0.01 e in the median, and by about 0.3 e at most, in perchlorates, where our DFT code's match a calculation with all the electrons."}, "notes": ["A Bader charge is not an oxidation state: in a salt it's usually smaller, and in an alloy it also counts how the atoms share the space.", "Our own script averages the atoms' charges, and gives any maximum of the density on a bond between two like atoms of a non-metal or metalloid to those atoms.", "Electrons between the atoms, as in an electride, count as an atom's unless the density has a maximum there."], "values": {"mean_charges_e": {"Mg": 1.55, "Ni": -0.69, "Ga": -0.09}, "mean_basin_volumes_Å3": {"Mg": 6.0, "Ni": 14.9, "Ga": 15.8}}, "structure": {"cell": {"a": 6.849, "c": 2.873}, "sites": [["Mg", "2a", 0, 0, 0], ["Ni", "4g", 0.1404, 0.6404, 0], ["Ga", "4h", 0.3457, 0.8457, 0.5]], "relaxed_in": "r²SCAN", "starting_structure": "a calculated one from the Alexandria database"}, "ground_state": {"method": "r²SCAN", "program": "our DFT code", "energy_above_hull_meV_per_atom": 70, "magnetic_order": "none"}, "run_times": {"this_property": ["Our DFT code, r²SCAN single point with Bader charges (10 atoms, 600 k-points): 42 s on 4 vCPUs (Intel Xeon)."]}}